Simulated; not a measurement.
{"material": "amorphous Si₁₂Sb₁₀As₇Te₇₁", "family": "chalcogenide glasses", "design": {"Ge": 0, "As": 7, "Sb": 10, "Si": 12, "Ga": 0, "chalcogens": {"Te": 100}}, "nominal_atomic_percent": {"Si": 12, "Sb": 10, "As": 7, "Te": 71.0}, "method": "One small cell of this glass, which a learned potential quenched from the melt. r²SCAN-D3 in the DFT code relaxed the atoms without spin, in a cell whose volume the potential had set, and HSE06 was run on the result. A gap lies between a cell's highest filled and lowest empty levels at Γ. The gap without tail states leaves about four orbitals per hundred atoms out of each band. The formation energy is from the elements' crystals, with no correction. The quench is many orders of magnitude faster than any real melt's, and the glass has no hydrogen or pores, so a deposited film may be denser or lighter. This composition may crystallise or unmix when it is really melted. In tests r²SCAN-D3 lowered the potential's resting cells by 20 to 75 meV/atom, so the potential's structures are approximate. No glass with Sb and without Ge was compared with measurements. In such selenides this potential has given Sb four Se at 2.72 Å, where measured Ge–Ga–Sb–Se glasses have three at 2.58 Å, so this network may be its artefact.", "check_against_measurements": "None of these values has been checked against measurements.", "atoms_in_the_cell": {"As": 6, "Sb": 8, "Si": 10, "Te": 58}, "shows_crystalline_order": false, "formation_energy_ev_per_atom": 0.056, "r2scan_gap_ev": 0.441, "r2scan_gap_without_tail_states_ev": 0.995, "hse06_gap_ev": 0.663, "hse06_gap_without_tail_states_ev": 1.339, "relaxation": {"converged": true, "steps": 17, "energy_change_ev": -2.313, "largest_force_left_ev_per_angstrom": 0.056}, "structure_from_the_learned_potential": {"cubic_cell_side_angstrom": 14.233, "positions_angstrom": {"As": [[12.346, 11.223, 8.348], [2.072, 14.12, 5.142], [8.294, 3.604, 9.914], [3.109, 7.318, 3.966], [8.161, 12.341, 4.548], [0.544, 12.273, 2.391]], "Sb": [[1.489, 0.687, 11.91], [9.594, 1.561, 6.209], [10.86, 7.351, 10.262], [12.791, 4.796, 8.02], [1.798, 1.866, 1.793], [2.559, 9.164, 9.09], [10.434, 1.909, 1.819], [6.571, 13.112, 8.109]], "Si": [[8.583, 5.907, 10.538], [10.403, 12.232, 7.369], [4.892, 8.194, 2.591], [13.476, 13.234, 9.03], [2.849, 5.508, 2.452], [2.894, 6.26, 0.2], [1.172, 8.603, 3.311], [12.497, 9.869, 1.2], [9.715, 3.779, 13.092], [1.146, 1.388, 8.109]], "Te": [[9.662, 12.155, 13.443], [4.854, 9.187, 7.07], [0.845, 9.456, 0.87], [11.468, 4.26, 0.59], [1.766, 13.196, 8.663], [1.08, 5.658, 7.045], [14.131, 0.411, 3.585], [11.08, 7.016, 7.488], [0.067, 2.154, 13.852], [0.579, 8.358, 7.22], [10.68, 3.084, 10.844], [9.001, 9.49, 13.986], [4.766, 3.922, 2.995], [5.287, 1.338, 8.751], [6.959, 0.306, 5.586], [5.086, 1.215, 11.526], [2.615, 11.451, 12.378], [8.647, 10.376, 7.276], [12.166, 3.387, 5.089], [9.535, 14.216, 8.725], [0.557, 6.882, 13.721], [2.981, 6.8, 10.62], [11.614, 9.393, 3.516], [6.559, 13.137, 12.073], [13.317, 7.176, 3.685], [8.585, 1.691, 13.942], [2.809, 13.094, 1.162], [4.792, 5.361, 9.059], [4.426, 8.281, 0.103], [4.97, 4.893, 5.772], [13.212, 5.809, 10.723], [0.677, 4.361, 2.908], [6.247, 11.277, 1.034], [12.161, 12.305, 0.658], [11.509, 8.302, 13.724], [4.082, 14.184, 3.446], [4.327, 11.84, 6.676], [11.072, 11.34, 10.704], [8.531, 3.247, 3.455], [13.1, 13.79, 11.442], [7.982, 13.227, 2.047], [8.685, 9.845, 10.058], [3.774, 4.495, 12.868], [4.655, 2.482, 0.353], [6.92, 6.846, 5.449], [8.128, 5.761, 13.012], [10.743, 12.96, 4.941], [2.377, 2.344, 6.143], [1.237, 10.805, 4.555], [12.924, 1.002, 7.554], [4.937, 11.173, 10.855], [1.372, 2.888, 10.094], [10.348, 5.249, 4.208], [6.807, 7.308, 9.388], [5.263, 10.516, 3.523], [7.176, 7.094, 2.733], [0.586, 10.159, 11.02], [8.581, 3.998, 7.366]]}}, "structure_relaxed_by_dft": {"cubic_cell_side_angstrom": 14.233, "positions_angstrom": {"As": [[12.468, 11.317, 8.189], [1.721, 0.042, 4.982], [7.991, 3.332, 10.254], [3.21, 7.395, 3.799], [8.073, 12.152, 4.681], [0.324, 12.264, 2.524]], "Sb": [[1.063, 0.852, 11.874], [9.44, 1.417, 6.519], [10.958, 7.003, 10.28], [13.152, 4.86, 7.868], [1.376, 2.01, 1.404], [3.097, 9.297, 8.849], [10.449, 1.931, 2.163], [6.353, 12.911, 8.205]], "Si": [[8.671, 5.594, 10.651], [10.339, 12.179, 7.567], [4.938, 8.492, 2.52], [13.4, 13.328, 9.093], [3.076, 5.535, 2.329], [3.038, 6.383, 0.143], [1.133, 8.495, 3.237], [12.449, 9.815, 1.154], [9.465, 3.73, 13.525], [1.148, 1.405, 8.111]], "Te": [[9.813, 12.143, 13.286], [5.014, 9.085, 6.743], [0.837, 9.626, 0.892], [11.168, 4.403, 1.019], [1.693, 13.292, 8.89], [1.244, 5.987, 6.659], [13.727, 0.378, 3.606], [11.424, 7.08, 7.477], [13.815, 2.567, 13.58], [0.711, 8.615, 7.27], [10.383, 2.865, 11.34], [9.141, 9.484, 13.599], [5.161, 4.124, 2.732], [5.092, 1.159, 8.528], [6.891, 0.117, 5.706], [4.733, 1.212, 11.317], [2.666, 11.238, 12.347], [8.787, 10.211, 7.451], [12.312, 3.335, 5.041], [9.498, 14.075, 9.01], [0.801, 7.152, 13.471], [3.08, 6.813, 10.27], [11.586, 9.204, 3.406], [6.429, 13.466, 12.085], [13.29, 6.98, 3.299], [8.293, 1.702, 0.289], [2.461, 13.081, 1.16], [5.043, 5.519, 8.859], [4.666, 8.345, 0.015], [5.405, 4.822, 5.37], [13.376, 5.609, 10.687], [0.981, 4.381, 3.034], [6.062, 12.087, 1.152], [12.199, 12.319, 0.783], [11.648, 8.229, 13.584], [3.685, 0.262, 3.221], [4.17, 11.71, 6.769], [11.845, 10.431, 10.557], [8.504, 3.066, 3.861], [12.79, 13.927, 11.441], [8.658, 12.585, 2.168], [8.929, 10.043, 10.225], [3.597, 4.623, 12.668], [4.003, 2.473, 0.147], [7.417, 6.848, 5.356], [8.042, 5.783, 13.114], [10.623, 12.76, 5.096], [2.259, 2.364, 6.068], [0.97, 10.526, 4.755], [12.903, 1.086, 7.627], [5.137, 11.244, 10.888], [1.565, 3.005, 9.974], [10.155, 5.114, 4.877], [7.15, 7.263, 9.413], [4.954, 10.869, 3.36], [7.259, 7.446, 2.705], [0.7, 10.09, 10.786], [8.699, 3.825, 7.799]]}}, "run_times": ["a learned potential's quench at 0.5 K/ps in LAMMPS, 4 melts to a run, 4 runs (400 atoms): 3,727 to 5,617 s each on 4 vCPUs (AMD EPYC, Intel Xeon).", "a learned potential's quench of 6 small cells in LAMMPS (82 atoms): 229 s on 4 vCPUs (AMD EPYC).", "r²SCAN-D3 relaxation, 6 runs (80 to 83 atoms): 298 to 643 s each on 16 vCPUs (AMD EPYC, Intel Xeon).", "r²SCAN-D3 single point, 6 runs (80 to 83 atoms): 14 to 21 s each on 16 vCPUs (AMD EPYC, Intel Xeon).", "HSE06 single point, 6 runs (80 to 83 atoms): 29 to 51 s each on 16 vCPUs (AMD EPYC, Intel Xeon)."]}